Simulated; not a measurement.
{"formula": "VO2F", "space_group": "P1", "property": "refractive index and optical absorption", "method": {"name": "r²SCAN by independent particles, moved to HSE06's gap, without excitons, local fields, phonons or spin–orbit coupling", "program": "dft", "known_error": "In our tests on 54 crystals with direct gaps over 1.2 eV, it missed the refractive index measured below the gap by 3% on average, while Abbe numbers were about a quarter too high, and absorption near the edge was often only half the measured."}, "notes": ["The onsets share the error of HSE06's gap. In our tests on 25 oxides of early transition metals to which it gave 2 to 4 eV, HSE06 missed the measured gap, mostly an edge of absorption, by 0.4 eV on average, and was usually too wide.", "The remaining notes are on the crystal's structure and ground state.", "The gap in r²SCAN is typically 20 to 30% too narrow, by our tests."], "values": {"refractive_index_at_long_wavelengths": 2.17, "electronic_permittivity": 4.72, "refractive_index_at_589_nm": 2.29, "refractive_index_at_589_nm_by_polarisation": {"at 36° from a": 2.06, "at 19° from b": 2.26, "at 17° from c": 2.53}, "birefringence_at_long_wavelengths": 0.401, "birefringence_at_589_nm": 0.471, "abbe_number": 13, "onset_of_direct_absorption_at_1_per_μm_eV": 3.23, "onset_above_band_gap_eV": 0.22, "onset_of_direct_absorption_at_10_per_μm_eV": 3.63, "direct_absorption_at_589_nm_per_μm": 0, "efficiency_of_an_ideal_solar_cell_0.5_μm_thick_by_direct_absorption_percent": 2.8}, "structure": {"cell": {"a": 5.075, "b": 5.216, "c": 8.946, "alpha": 76.08, "beta": 75.23, "gamma": 61.53}, "sites": [["V", "1a", 0, 0, 0], ["V", "1a", 0.2032, 0.2533, 0.2524], ["V", "1a", 0.441, 0.5074, 0.5027], ["V", "1a", 0.7301, 0.7654, 0.7477], ["O", "1a", 0.037, 0.5501, 0.142], ["O", "1a", 0.1084, 0.6409, 0.6274], ["O", "1a", 0.1709, 0.9914, 0.1411], ["O", "1a", 0.3134, 0.3675, 0.3797], ["O", "1a", 0.4463, 0.7944, 0.3895], ["O", "1a", 0.5438, 0.0615, 0.6386], ["O", "1a", 0.8035, 0.8802, 0.8825], ["O", "1a", 0.9494, 0.3053, 0.8922], ["F", "1a", 0.3639, 0.7399, 0.884], ["F", "1a", 0.6067, 0.1311, 0.1283], ["F", "1a", 0.6842, 0.4855, 0.6411], ["F", "1a", 0.8699, 0.2348, 0.3912]], "relaxed_in": "r²SCAN", "starting_structure": "a calculated one from the Materials Project"}, "ground_state": {"method": "r²SCAN", "program": "dft", "energy_above_hull_meV_per_atom": 28, "magnetic_order": "none"}, "notes_on_the_results": {"notes": ["Every transition is moved up by 1.15 eV, which makes the least direct gap 3.03 eV, as in HSE06. That is also its band gap, to within 0.02 eV.", "The transition across r²SCAN's least direct gap, at Γ, is weak: its Kane energy 2|p|²/m is 0.02 eV, as a mean over polarisations. No transition at that point up to 3.0 eV higher has a mean Kane energy of 1 eV.", "Some polarisation reaches 1 per μm at 3.11 eV, and at 3.62 eV all of them do, a spread of 0.51 eV. The first polarisation lies at 20° from c and the last at 37° from b, 86° apart.", "Up to 10 eV, the mean ε₂, smoothed by 0.1 eV, has peaks of 7.2 at 5.7 eV and 4.2 at 8.9 eV.", "Sunlight (AM1.5G) offers 1.8 mA/cm² above the band gap of 3.01 eV, of which a film 500 nm thick on a mirror, with no reflection at its front, absorbs 1.1. With only the radiative loss of a perfect absorber with that gap, a film's efficiency would be 2.8%.", "The remaining notes are on the crystal's structure and ground state.", "Another structure of this formula, one from the Materials Project in space group Cc, lies 24 meV per atom below the crystal."]}, "run_times": {"this_property": ["HSE06 single point with band energies (16 atoms, 60 k-points, bands at 6 k-points): 33 s on 16 vCPUs (AMD EPYC).", "r²SCAN single point with independent-particle optics (16 atoms, 96 k-points, 129 bands, k·p interpolation between the k-points): 84 s on 4 vCPUs (AMD EPYC).", "r²SCAN single point with independent-particle optics (16 atoms, 96 k-points, 1 k-point for the optics, 43 empty bands): 23 s on 16 vCPUs (AMD EPYC).", "Together these used 21 vCPU-minutes."]}}